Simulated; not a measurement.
{"formula": "HfTaCu", "space_group": "P4/nmm", "property": "Bader charges", "method": {"name": "r²SCAN, with Bader's analysis of the density", "program": "our DFT code", "known_error": "In our tests on over 100 crystals, our DFT code's and VASP's mean charges of an element differed by 0.01 e in the median, and by about 0.3 e at most, in perchlorates, where our DFT code's match a calculation with all the electrons."}, "notes": ["A Bader charge is not an oxidation state: in a salt it's usually smaller, and in an alloy it also counts how the atoms share the space.", "Our own script averages the atoms' charges, and gives any maximum of the density on a bond between two like atoms of a non-metal or metalloid to those atoms.", "Electrons between the atoms, as in an electride, count as an atom's unless the density has a maximum there.", "The values leave out spin–orbit coupling."], "structure": {"origin_choice": 2, "cell": {"a": 3.325, "c": 9.305}, "sites": [["Hf", "2c", 0.25, 0.25, 0.2262], ["Ta", "2c", 0.25, 0.25, 0.5817], ["Cu", "2c", 0.25, 0.25, 0.9324]], "relaxed_in": "r²SCAN", "starting_structure": "a calculated one from the Alexandria database"}, "values": {"mean_charges_e": {"Hf": 1.12, "Ta": -0.38, "Cu": -0.74}, "mean_basin_volumes_Å3": {"Hf": 15.4, "Ta": 19.9, "Cu": 16.1}}, "ground_state": {"method": "r²SCAN", "program": "our DFT code", "energy_above_hull_meV_per_atom": 52, "magnetic_order": "none"}, "run_times": {"this_property": ["Our DFT code, r²SCAN single point with Bader charges (6 atoms, 864 k-points): 27 s on 4 vCPUs (AMD EPYC)."]}}